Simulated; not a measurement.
{"formula": "YAgSnS4", "space_group": "Imma", "property": "infrared spectrum", "method": {"name": "r²SCAN, from the harmonic vibrations at Γ and the Born charges", "program": "dft", "known_error": "In our tests of r²SCAN on 200 measured infrared and Raman lines of 41 crystals, half of the frequencies were within 1.6% and nine in ten within 7%, soft ones worst, but no intensity was compared with a measurement."}, "notes": ["By symmetry, the optical modes are 5Ag + 2B1g + 4B2g + 4B3g, seen in Raman spectra alone; 8B1u + 6B2u + 6B3u, seen in infrared spectra alone; and 4Au, seen in neither.", "Only a few kinds of bond are examined in naming a mode's motion, so it may also stretch others.", "The lines are at their harmonic, transverse frequencies. Stability away from Γ wasn't calculated. Intensities are areas, averaged over directions and for a mole of the formula as it's written. A relative one has the largest as 100, and is null where symmetry forbids the line. Brackets give the direction of the field that is absorbed. Only the main shares of the kinetic energy are given.", "The values leave out spin–orbit coupling.", "The remaining notes are on the crystal's structure and ground state.", "r²SCAN puts Cu's and Ag's filled d levels too high, so such a compound's gap is typically 0.6 to 1.1 eV too narrow, and can close."], "caution": "Some of these results are doubtful; see the notes after them.", "values": {"infrared_active_lines": 20, "strongest_line_cm-1": 198, "its_intensity_km_per_mol": 706, "total_intensity_km_per_mol": 2812, "highest_polar_longitudinal_frequency_cm-1": 330, "lines": [{"frequency_cm-1": 49, "symmetry": "B2u (∥ b)", "relative_intensity": 0, "raman_active": false, "kinetic_energy": "Ag 58%, Y 27%"}, {"frequency_cm-1": 51, "symmetry": "B2u (∥ b)", "relative_intensity": 0, "raman_active": false, "kinetic_energy": "Y 61%, S 18%, Sn 16%"}, {"frequency_cm-1": 52, "symmetry": "Au", "relative_intensity": null, "raman_active": false, "kinetic_energy": "Y 45%, Sn 33%, S 22%"}, {"frequency_cm-1": 56, "symmetry": "B3u (∥ a)", "relative_intensity": 0, "raman_active": false, "kinetic_energy": "Sn 57%, Y 24%, S 18%"}, {"frequency_cm-1": 59, "symmetry": "B3g", "relative_intensity": null, "raman_active": true, "kinetic_energy": "Ag 99%"}, {"frequency_cm-1": 63, "symmetry": "B3u (∥ a)", "relative_intensity": 0, "raman_active": false, "kinetic_energy": "Ag 52%, Sn 37%"}, {"frequency_cm-1": 66, "symmetry": "B1u (∥ c)", "relative_intensity": 0, "raman_active": false, "kinetic_energy": "Ag 61%, Y 16%"}, {"frequency_cm-1": 71, "symmetry": "Ag", "relative_intensity": null, "raman_active": true, "kinetic_energy": "Ag 98%"}, {"frequency_cm-1": 78, "symmetry": "B2g", "relative_intensity": null, "raman_active": true, "kinetic_energy": "Ag 97%"}, {"frequency_cm-1": 87, "symmetry": "Au", "relative_intensity": null, "raman_active": false, "kinetic_energy": "Sn 60%, Y 31%"}, {"frequency_cm-1": 95, "symmetry": "B1u (∥ c)", "relative_intensity": 0, "raman_active": false, "kinetic_energy": "Y 47%, Sn 42%"}, {"frequency_cm-1": 140, "symmetry": "B2u (∥ b)", "relative_intensity": 12, "raman_active": false, "kinetic_energy": "Y 45%, Sn 22%, S 21%"}, {"frequency_cm-1": 154, "symmetry": "B3u (∥ a)", "relative_intensity": 9, "raman_active": false, "kinetic_energy": "Sn 36%, Y 23%, Ag 23%"}, {"frequency_cm-1": 160, "symmetry": "B1u (∥ c)", "relative_intensity": 8, "raman_active": false, "kinetic_energy": "Sn 49%, Y 25%"}, {"frequency_cm-1": 171, "symmetry": "B2g", "relative_intensity": null, "raman_active": true, "kinetic_energy": "S 100%", "motion": "stretches Sn–S"}, {"frequency_cm-1": 178, "symmetry": "B1g", "relative_intensity": null, "raman_active": true, "kinetic_energy": "S 100%", "motion": "stretches Sn–S"}, {"frequency_cm-1": 196, "symmetry": "B3g", "relative_intensity": null, "raman_active": true, "kinetic_energy": "S 100%"}, {"frequency_cm-1": 198, "symmetry": "B3u (∥ a)", "relative_intensity": 100, "raman_active": false, "kinetic_energy": "S 73%, Sn 20%", "motion": "stretches Sn–S"}, {"frequency_cm-1": 201, "symmetry": "B1u (∥ c)", "relative_intensity": 11, "raman_active": false, "kinetic_energy": "Y 59%, Sn 28%"}, {"frequency_cm-1": 208, "symmetry": "Ag", "relative_intensity": null, "raman_active": true, "kinetic_energy": "S 100%"}, {"frequency_cm-1": 213, "symmetry": "Au", "relative_intensity": null, "raman_active": false, "kinetic_energy": "S 83%", "motion": "stretches Sn–S"}, {"frequency_cm-1": 221, "symmetry": "B2u (∥ b)", "relative_intensity": 15, "raman_active": false, "kinetic_energy": "S 78%", "motion": "stretches Sn–S"}, {"frequency_cm-1": 222, "symmetry": "B1g", "relative_intensity": null, "raman_active": true, "kinetic_energy": "S 100%"}, {"frequency_cm-1": 224, "symmetry": "B1u (∥ c)", "relative_intensity": 97, "raman_active": false, "kinetic_energy": "S 67%, Sn 25%", "motion": "stretches Sn–S"}, {"frequency_cm-1": 228, "symmetry": "B3u (∥ a)", "relative_intensity": 12, "raman_active": false, "kinetic_energy": "S 79%", "motion": "stretches Sn–S"}, {"frequency_cm-1": 234, "symmetry": "B2u (∥ b)", "relative_intensity": 88, "raman_active": false, "kinetic_energy": "S 66%, Y 27%"}, {"frequency_cm-1": 240, "symmetry": "B3g", "relative_intensity": null, "raman_active": true, "kinetic_energy": "S 99%"}, {"frequency_cm-1": 252, "symmetry": "Ag", "relative_intensity": null, "raman_active": true, "kinetic_energy": "S 99%"}, {"frequency_cm-1": 255, "symmetry": "B2g", "relative_intensity": null, "raman_active": true, "kinetic_energy": "S 99%"}, {"frequency_cm-1": 260, "symmetry": "Au", "relative_intensity": null, "raman_active": false, "kinetic_energy": "S 86%"}, {"frequency_cm-1": 263, "symmetry": "B1u (∥ c)", "relative_intensity": 5, "raman_active": false, "kinetic_energy": "S 91%", "motion": "stretches Sn–S"}, {"frequency_cm-1": 286, "symmetry": "B2g", "relative_intensity": null, "raman_active": true, "kinetic_energy": "S 98%", "motion": "stretches Ag–S and Sn–S"}, {"frequency_cm-1": 290, "symmetry": "Ag", "relative_intensity": null, "raman_active": true, "kinetic_energy": "S 99%", "motion": "stretches Sn–S and Ag–S"}, {"frequency_cm-1": 292, "symmetry": "B3g", "relative_intensity": null, "raman_active": true, "kinetic_energy": "S 99%"}, {"frequency_cm-1": 294, "symmetry": "B2u (∥ b)", "relative_intensity": 8, "raman_active": false, "kinetic_energy": "S 73%, Sn 15%", "motion": "stretches Ag–S and Sn–S"}, {"frequency_cm-1": 296, "symmetry": "B1u (∥ c)", "relative_intensity": 9, "raman_active": false, "kinetic_energy": "S 80%", "motion": "stretches Ag–S and Sn–S"}, {"frequency_cm-1": 300, "symmetry": "B3u (∥ a)", "relative_intensity": 21, "raman_active": false, "kinetic_energy": "S 73%, Y 17%", "motion": "stretches Ag–S"}, {"frequency_cm-1": 329, "symmetry": "B1u (∥ c)", "relative_intensity": 0, "raman_active": false, "kinetic_energy": "S 84%", "motion": "stretches Ag–S"}, {"frequency_cm-1": 330, "symmetry": "Ag", "relative_intensity": null, "raman_active": true, "kinetic_energy": "S 100%", "motion": "stretches Ag–S"}]}, "structure": {"cell": {"a": 7.694, "b": 7.899, "c": 11.025}, "sites": [["Ag", "4e", 0, 0.25, 0.6232], ["Y", "4a", 0, 0, 0], ["Sn", "4c", 0.25, 0.25, 0.25], ["S", "8h", 0, 0.0246, 0.2505], ["S", "8i", 0.2409, 0.25, 0.0178]], "relaxed_in": "r²SCAN", "starting_structure": "a calculated one from the Alexandria database"}, "ground_state": {"method": "r²SCAN", "program": "dft", "energy_above_hull_meV_per_atom": 21, "magnetic_order": "none"}, "notes_on_the_results": {"notes": ["The second strongest line, at 224 cm⁻¹, is 97% as strong as the strongest, so a small error could make them change places.", "The Born charges, as means over directions and each element's atoms, are 1.11 for Ag, 3.72 for Y, 4.03 for Sn and −2.22 for S. A line's dipole needn't follow from the mean Born charges, since their principal values run from 2.32 to 5.60 for Y, from 2.93 to 5.39 for Sn and from −2.60 to −1.81 for S."]}, "run_times": {"this_property": ["r²SCAN DFPT Γ-point phonons, permittivity and Born charges with their ground state (14 atoms, 5×5×5 k-mesh, further k-points of its own for the field's response): 1.8 min on 16 vCPUs (AMD EPYC)."]}}